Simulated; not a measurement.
{"formula": "Mg14GaSb", "space_group": "Amm2", "property": "plasma frequency and Fermi velocity", "method": {"name": "r²SCAN", "program": "The DFT code and BoltzTraP2 26.3.1", "known_error": "In our tests on 28 metals, its plasma frequencies missed the measured ones by 13% in the median and were mostly too high, most of all in the magnets Fe and FeSn, at 1.7 and 2.6 times the measured."}, "notes": ["BoltzTraP2 interpolated the bands from 4991 irreducible k-points. The sums over the Fermi surface are at 300 K, without spin–orbit coupling. The plasma frequency is Drude's, unscreened. All electrons are taken to have one mean free path λ, which isn't calculated. Correlations that make electrons heavier are left out."], "caution": "The crystal's structure or ground state is in some doubt; see the notes after the results.", "values": {"plasma_frequency_eV": 4.79, "rms_fermi_velocity_1e5_m_per_s": 7.56, "resistivity_times_mean_free_path_1e-16_ohm_m2": 17.2, "lowest_plasma_frequency_eV": 4.56, "highest_plasma_frequency_eV": 4.98, "resistivity_times_mean_free_path_along_best_axis_1e-16_ohm_m2": 16.1, "resistivity_times_mean_free_path_along_worst_axis_1e-16_ohm_m2": 18.0}, "structure": {"cell": {"a": 10.247, "b": 6.369, "c": 10.901}, "sites": [["Mg", "2a", 0, 0, -0.0005], ["Mg", "2a", 0, 0, 0.5], ["Mg", "4c", 0.2476, 0, 0.1695], ["Mg", "4c", 0.2523, 0, 0.6679], ["Mg", "4d", 0, 0.2497, 0.7515], ["Mg", "4e", 0.5, 0.2499, 0.7494], ["Mg", "8f", 0.2553, 0.246, 0.4188], ["Ga", "2b", 0.5, 0, 0.5047], ["Sb", "2b", 0.5, 0, 0.0035]], "relaxed_in": "r²SCAN", "starting_structure": "a calculated one from the Alexandria database"}, "ground_state": {"method": "r²SCAN", "program": "dft", "energy_above_hull_meV_per_atom": 81, "magnetic_order": "none"}, "notes_on_the_results": {"notes": ["The plasma frequency is 4.98 eV along a, 4.81 along c and 4.56 along b, with a root mean square of 4.79. On their own k-mesh, these sums have 0.34 states per eV and atom at the Fermi level.", "The resistivity times λ is 16.1 × 10⁻¹⁶ Ω m² along a, 17.5 along c and 18.0 along b, with a harmonic mean of 17.2.", "The remaining notes are on the crystal's structure and ground state.", "Another structure of this formula, one from the Materials Project in space group P-6m2, lies 14 meV per atom below the crystal."]}, "run_times": {"this_property": ["r²SCAN single point with band energies, 13 runs (16 atoms, 144 k-points): from 16 s (bands at 52 k-points) to 2.7 min (bands at 1,799 k-points) on 16 vCPUs (AMD EPYC), summing to 16 min.", "BoltzTraP2, band interpolation and Boltzmann transport, 5 runs (16 atoms): from 6 s (8 bands, 276 irreducible k-points) to 32 s (9 bands, 1,799 irreducible k-points) on 4 vCPUs (AMD EPYC), summing to 66 s.", "BoltzTraP2, band interpolation and Boltzmann transport (16 atoms, 9 bands, 4,991 irreducible k-points): 90 s on 32 vCPUs (AMD EPYC).", "Together these used 5.2 vCPU-hours."]}}